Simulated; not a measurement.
{"formula": "K", "space_group": "Im-3m", "property": "relaxed structure and ground state", "method": {"name": "r²SCANh", "program": "dft", "in_general": "The crystal is relaxed with density functional theory in a plane-wave PAW code, using r²SCANh, a hybrid of r²SCAN with a tenth of exact exchange, with spin. DFT starts from a learned potential's guess (PET-MAD or PET-OMat) where that lies near the starting structure, and from the starting structure too where the guess goes far. A few collinear magnetic orders are tried wherever a moment survives, and the relaxation keeps the starting symmetry unless such an order lowers it. All this is at 0 K, for perfectly ordered crystals, without zero-point energy, spin–orbit coupling, a Hubbard U or long-range dispersion forces. Here r²SCAN relaxes each crystal first and searches its magnetic orders. r²SCANh then relaxes it again on a coarser k-mesh, and its energy is corrected to the usual mesh by the change that r²SCAN shows between the two. That leaves an error of about 2 meV per atom in an insulator, and up to 20 in a metal. Where both functionals give a crystal no moments and a gap of over 0.15 eV, and r²SCAN shows that the coarser mesh displaces its structure, that is corrected in the same way."}, "notes": ["r²SCANh began from r²SCAN's result, and ran on a coarser k-mesh. Its energy is corrected to the usual mesh by the change that r²SCAN shows between the two, which in a metal leaves it uncertain by 5 to 20 meV per atom."], "values": {"volume_Å3_per_atom": 76.6, "density_g_per_cm3": 0.85, "formation_energy_eV_per_atom": 0.0, "band_gap_eV": 0.0, "magnetic_order": "none"}, "structure": {"cell": {"a": 5.351}, "sites": [["K", "2a", 0, 0, 0]], "relaxed_in": "r²SCANh", "starting_structure": "a measured one from the Crystallography Open Database", "before_relaxation": {"space_group": "Im-3m", "cell": {"a": 5.247}, "sites": [["K", "2a", 0, 0, 0]]}}, "measured": ["Measured at 78 K: a = 5.247 Å (Barrett, Acta Crystallographica, 1956; COD 9011007). The relaxed volume is 6.1% larger."], "notes_on_the_results": {"notes": ["Relaxed K: space group Im-3m, 1 atom in the primitive cell, 76.60 Å³ per atom, 0.85 g/cm³", "Neighbours: K has 8 K at 4.63 Å [cube].", "Formation energy: 0.000 eV per atom, from bcc K (space group Im-3m).", "Magnetism: no moments.", "r²SCAN had relaxed the crystal to 76.39 Å³ per atom.", "Band gap (r²SCANh): none, so it is a metal."]}, "run_times": {"this_calculation": ["r²SCAN single point, 3 runs (1 atom): from 2 s (9×9×9 k-mesh) to 3 s (14×14×14 k-mesh) on 4 vCPUs (AMD EPYC), summing to 8 s.", "r²SCAN relaxation, 3 runs (1 atom): from 4 s (14×14×14 k-mesh, 2 steps) to 5 s (11×11×11 k-mesh, spin-polarised, 5 steps) on 4 vCPUs (AMD EPYC), summing to 14 s.", "r²SCANh relaxation (1 atom, 9×9×9 k-mesh, 4 steps): 25 s on 16 vCPUs (AMD EPYC).", "Together these used 8.1 vCPU-minutes."]}}